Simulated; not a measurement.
{"formula": "BaCuPd2F8", "space_group": "P-1", "property": "infrared spectrum", "method": {"name": "r²SCAN, from the harmonic vibrations at Γ and the Born charges, with those charges from Berry phases, and with the electronic permittivity in HSE06", "program": "dft", "known_error": "In our tests of r²SCAN on 200 measured infrared and Raman lines of 41 crystals, half of the frequencies were within 1.6% and nine in ten within 7%, soft ones worst, but no intensity was compared with a measurement; none of those tests was on a magnet."}, "notes": ["In our tests HSE06's electronic permittivity was 5% below the measured one in MnO, and 7 to 25% below PBEsol+U's in four oxides.", "By symmetry, the optical modes are 15Ag, seen in Raman spectra alone; and 18Au, seen in infrared spectra alone.", "Only a few kinds of bond are examined in naming a mode's motion, so it may also stretch others.", "The lines are at their harmonic, transverse frequencies. Stability away from Γ wasn't calculated. Intensities are areas, averaged over directions and for a mole of the formula as it's written. A relative one has the largest as 100, and is null where symmetry forbids the line. Only the main shares of the kinetic energy are given.", "The remaining notes are on the crystal's structure and ground state.", "r²SCAN can choose the wrong magnetic order, or give one to a crystal that really has none."], "caution": "The crystal's structure or ground state is in some doubt; see the notes after the results.", "values": {"infrared_active_lines": 18, "strongest_line_cm-1": 488, "its_intensity_km_per_mol": 852, "total_intensity_km_per_mol": 2603, "highest_polar_longitudinal_frequency_cm-1": 613, "lines": [{"frequency_cm-1": 64, "symmetry": "Au", "relative_intensity": 2, "raman_active": false, "kinetic_energy": "Ba 60%, F 20%"}, {"frequency_cm-1": 80, "symmetry": "Au", "relative_intensity": 1, "raman_active": false, "kinetic_energy": "Ba 52%, F 24%, Cu 19%"}, {"frequency_cm-1": 83, "symmetry": "Ag", "relative_intensity": null, "raman_active": true, "kinetic_energy": "F 72%, Pd 28%"}, {"frequency_cm-1": 89, "symmetry": "Ag", "relative_intensity": null, "raman_active": true, "kinetic_energy": "Pd 51%, F 49%"}, {"frequency_cm-1": 97, "symmetry": "Au", "relative_intensity": 4, "raman_active": false, "kinetic_energy": "F 66%, Cu 17%"}, {"frequency_cm-1": 102, "symmetry": "Ag", "relative_intensity": null, "raman_active": true, "kinetic_energy": "Pd 57%, F 43%"}, {"frequency_cm-1": 113, "symmetry": "Au", "relative_intensity": 15, "raman_active": false, "kinetic_energy": "Ba 30%, F 28%, Cu 22%"}, {"frequency_cm-1": 129, "symmetry": "Ag", "relative_intensity": null, "raman_active": true, "kinetic_energy": "Pd 65%, F 35%"}, {"frequency_cm-1": 137, "symmetry": "Au", "relative_intensity": 11, "raman_active": false, "kinetic_energy": "Ba 46%, Cu 26%, F 18%"}, {"frequency_cm-1": 164, "symmetry": "Ag", "relative_intensity": null, "raman_active": true, "kinetic_energy": "F 96%"}, {"frequency_cm-1": 171, "symmetry": "Au", "relative_intensity": 3, "raman_active": false, "kinetic_energy": "F 75%"}, {"frequency_cm-1": 179, "symmetry": "Au", "relative_intensity": 3, "raman_active": false, "kinetic_energy": "F 62%, Cu 24%"}, {"frequency_cm-1": 195, "symmetry": "Ag", "relative_intensity": null, "raman_active": true, "kinetic_energy": "F 94%"}, {"frequency_cm-1": 196, "symmetry": "Au", "relative_intensity": 4, "raman_active": false, "kinetic_energy": "F 54%, Cu 29%"}, {"frequency_cm-1": 198, "symmetry": "Au", "relative_intensity": 8, "raman_active": false, "kinetic_energy": "F 57%, Pd 20%, Cu 17%"}, {"frequency_cm-1": 205, "symmetry": "Au", "relative_intensity": 3, "raman_active": false, "kinetic_energy": "F 84%"}, {"frequency_cm-1": 207, "symmetry": "Ag", "relative_intensity": null, "raman_active": true, "kinetic_energy": "F 82%, Pd 18%"}, {"frequency_cm-1": 238, "symmetry": "Au", "relative_intensity": 1, "raman_active": false, "kinetic_energy": "F 80%"}, {"frequency_cm-1": 240, "symmetry": "Ag", "relative_intensity": null, "raman_active": true, "kinetic_energy": "F 94%"}, {"frequency_cm-1": 247, "symmetry": "Ag", "relative_intensity": null, "raman_active": true, "kinetic_energy": "F 99%"}, {"frequency_cm-1": 251, "symmetry": "Au", "relative_intensity": 8, "raman_active": false, "kinetic_energy": "F 79%"}, {"frequency_cm-1": 296, "symmetry": "Ag", "relative_intensity": null, "raman_active": true, "kinetic_energy": "F 95%"}, {"frequency_cm-1": 310, "symmetry": "Ag", "relative_intensity": null, "raman_active": true, "kinetic_energy": "F 91%"}, {"frequency_cm-1": 316, "symmetry": "Au", "relative_intensity": 10, "raman_active": false, "kinetic_energy": "F 70%, Cu 23%"}, {"frequency_cm-1": 374, "symmetry": "Au", "relative_intensity": 12, "raman_active": false, "kinetic_energy": "F 62%, Cu 28%"}, {"frequency_cm-1": 436, "symmetry": "Ag", "relative_intensity": null, "raman_active": true, "kinetic_energy": "F 93%", "motion": "stretches Pd–F"}, {"frequency_cm-1": 467, "symmetry": "Au", "relative_intensity": 27, "raman_active": false, "kinetic_energy": "F 88%", "motion": "stretches Pd–F"}, {"frequency_cm-1": 483, "symmetry": "Ag", "relative_intensity": null, "raman_active": true, "kinetic_energy": "F 79%, Pd 21%", "motion": "stretches Pd–F"}, {"frequency_cm-1": 488, "symmetry": "Au", "relative_intensity": 100, "raman_active": false, "kinetic_energy": "F 75%, Pd 24%", "motion": "stretches Pd–F"}, {"frequency_cm-1": 508, "symmetry": "Au", "relative_intensity": 40, "raman_active": false, "kinetic_energy": "F 92%", "motion": "stretches Pd–F"}, {"frequency_cm-1": 525, "symmetry": "Ag", "relative_intensity": null, "raman_active": true, "kinetic_energy": "F 95%", "motion": "stretches Pd–F"}, {"frequency_cm-1": 545, "symmetry": "Ag", "relative_intensity": null, "raman_active": true, "kinetic_energy": "F 84%, Pd 16%", "motion": "stretches Pd–F"}, {"frequency_cm-1": 545, "symmetry": "Au", "relative_intensity": 54, "raman_active": false, "kinetic_energy": "F 85%", "motion": "stretches Cu–F and Pd–F"}]}, "structure": {"cell": {"a": 4.52, "b": 4.954, "c": 8.015, "alpha": 85.32, "beta": 91.62, "gamma": 86.61}, "sites": [["Ba", "1a", 0, 0, 0], ["Cu", "1b", 0, 0, 0.5], ["Pd", "2i", 0.4344, 0.4876, 0.2839], ["F", "2i", 0.1103, 0.7676, 0.3183], ["F", "2i", 0.2228, 0.7649, 0.7435], ["F", "2i", 0.3151, 0.23, 0.4684], ["F", "2i", 0.4594, 0.2643, 0.9066]], "relaxed_in": "r²SCAN", "starting_structure": "a calculated one from the Alexandria database"}, "ground_state": {"method": "r²SCAN", "program": "dft", "energy_above_hull_meV_per_atom": 63, "magnetic_order": "antiferromagnetic"}, "notes_on_the_results": {"notes": ["The Born charges, as means over directions and each element's atoms, are 2.98 for Ba, 2.28 for Cu, 1.70 for Pd and −1.08 for F. A line's dipole needn't follow from the mean Born charges, since their principal values run from 2.47 to 3.62 for Ba, from 1.69 to 2.80 for Cu, from 0.41 to 2.50 for Pd and from −2.15 to −0.38 for F.", "The remaining notes are on the crystal's structure and ground state.", "Without a U, the gap in r²SCAN of a compound with moments on an open d shell can be several times too narrow."]}, "run_times": {"this_property": ["r²SCAN finite-difference Γ-point phonons with their ground state (24 atoms, 72 k-points, spin-polarised): 15 min on 16 vCPUs (AMD EPYC).", "r²SCAN single point with Berry-phase polarisation, 37 runs (24 atoms, 160 k-points, spin-polarised): 42 s to 3.8 min each on 16 vCPUs, summing to 72 min.", "HSE06 single point (24 atoms, 24 k-points, spin-polarised): 93 s on 16 vCPUs (Intel Xeon).", "HSE06 DFPT permittivity and Born charges with their ground state (24 atoms, 24 k-points, further k-points of its own for the field's response, spin-polarised): 22 min on 32 vCPUs (Intel Xeon).", "Together these used 35 vCPU-hours."]}}